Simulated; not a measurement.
{"formula": "Ti6CoBi2", "space_group": "P-62m", "property": "Bader charges", "method": {"name": "r²SCAN, with Bader's analysis of the density", "program": "our DFT code", "known_error": "In our tests on over 100 crystals, our DFT code's and VASP's mean charges of an element differed by 0.01 e in the median, and by about 0.3 e at most, in perchlorates, where our DFT code's match a calculation with all the electrons."}, "notes": ["Sites are numbered by element in the order of the structure's list, and are given only where an element's atoms differ by 0.05 e or more.", "A Bader charge is not an oxidation state: in a salt it's usually smaller, and in an alloy it also counts how the atoms share the space.", "Our own script averages the atoms' charges, and gives any maximum of the density on a bond between two like atoms of a non-metal or metalloid to those atoms.", "Electrons between the atoms, as in an electride, count as an atom's unless the density has a maximum there.", "The values leave out spin–orbit coupling.", "The remaining notes are on the crystal's structure and ground state.", "r²SCAN puts the magnetic metals Cr, Fe and Co too low in energy beside many of their compounds, so one that has been made can seem unstable, most of all where that element is among its competing phases.", "r²SCAN can give a metal moments that are too large, or that the real one lacks, and can choose the wrong order."], "caution": "The crystal's structure or ground state is in some doubt; see the notes after the results.", "structure": {"cell": {"a": 7.389, "c": 3.49}, "sites": [["Ti", "3f", 0.378, 0, 0], ["Ti", "3g", 0.7702, 0, 0.5], ["Co", "1a", 0, 0, 0], ["Bi", "2d", "1/3", "2/3", 0.5]], "relaxed_in": "r²SCAN", "starting_structure": "a calculated one from the Alexandria database"}, "values": {"mean_charges_e": {"Ti": 0.97, "Co": -2.48, "Bi": -1.66}, "charges_of_unlike_sites_e": {"Ti1": 0.94, "Ti2": 1.0}, "mean_basin_volumes_Å3": {"Ti": 13.3, "Co": 22.3, "Bi": 31.4}}, "ground_state": {"method": "r²SCAN", "program": "our DFT code", "energy_above_hull_meV_per_atom": 35, "magnetic_order": "antiferromagnetic"}, "notes_on_the_results": {"notes": ["The remaining notes are on the crystal's structure and ground state.", "In its magnetic order, a distortion strains the crystal by up to 0.3% and shifts atoms by up to 0.02 Å, which is averaged out in the structure that is given."]}, "run_times": {"this_property": ["Our DFT code, r²SCAN single point with Bader charges (18 atoms, 256 k-points, spin-polarised): 2.7 min on 16 vCPUs (Intel Xeon)."]}}